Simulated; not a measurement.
{"formula": "LaS2", "space_group": "P2_1/c", "property": "relaxed structure and formation energy", "method": {"name": "r²SCAN", "program": "dft", "known_error": "On compounds other than oxides and halides in our tests, it missed measured formation enthalpies by 0.06 eV per atom and volumes by 1.6% on average. Its competing phases and elements may have used one too. Put on one zero, their energies agreed within 0.13 meV per atom in nine of ten, but about one magnetic run in fifty ended in another state."}, "notes": ["A learned potential took the relaxation's first steps, and DFT finished it. No distortion of lower symmetry was looked for, except any that an order of spins or orbitals brings, so the crystal may be unstable against one.", "The hull is built from a list of measured and predicted phases of these elements, in the same method. Most of those were relaxed by a learned potential and then loosely by DFT, which in a few left the potential's cell as it was.", "A label such as S1 counts that element's sites, in the structure's order.", "The formation energy is relative to double hcp La and orthorhombic S₈."], "caution": "Some of these results are doubtful; see the notes after them.", "values": {"formation_energy_eV_per_atom": -2.148, "energy_above_hull_meV_per_atom": 0, "cohesive_energy_eV_per_atom": 5.43, "band_gap_eV": 0.94, "gap_is_direct": false, "least_direct_gap_eV": 1.42, "density_g_per_cm3": 4.81, "volume_Å3_per_atom": 23.37, "magnetic_order": "none", "dimensions_of_bonding": 3, "is_polar": false, "nearest_neighbours_Å": {"S–S": 2.12, "La–S": 2.89}, "neighbours": {"La": "9 S at 2.89 to 3.24 Å", "S1": "5 La at 2.89 to 3.21 Å", "S2": "1 S at 2.12 Å and 4 La at 2.91 to 3.24 Å"}, "lowest_mixture_of_other_formulas": [{"formula": "La10S19", "space_group": "P4_2/n", "share_of_atoms": 0.967, "formation_energy_eV_per_atom": -2.214, "structure_is_from": "the Materials Project"}, {"formula": "S", "share_of_atoms": 0.033}], "energy_above_that_mixture_meV_per_atom": -8}, "measured": ["Measured on LaS2 (phase not stated): cohesive energy 377.81 kcal/mol.", "Measured on LaS2 (tetragonal): density 4.9 g/cm³.", "Measured on LaS2 (cubic): density 4.83 g/cm³.", "Measured on LaS2 (phase not stated): formation enthalpy -656 kJ/mol, or -2.27 eV/atom (298 K).", "Measured on LaS2 (phase not stated): formation enthalpy -148.3 kcal/mol, or -2.144 eV/atom (298 K).", "Measured on LaS2 (phase not stated): formation enthalpy -656 kJ/mol (298 K).", "Measured on LaS2 (Pnma): volume 22.93 Å³/atom (diffraction)."], "structure": {"cell": {"a": 8.215, "b": 4.15, "c": 8.227, "beta": 90.09}, "sites": [["La", "4e", 0.2232, 0.2081, 0.3695], ["S", "4e", 0.1347, 0.7351, 0.1261], ["S", "4e", 0.4973, 0.65, 0.3954]], "relaxed_in": "r²SCAN", "before_relaxation": {"source": "a calculated one from the Materials Project", "space_group": "P2_1/c", "cell": {"a": 8.212, "b": 4.144, "c": 8.218, "beta": 90.06}, "sites": [["La", "4e", 0.223, 0.21, 0.3697], ["S", "4e", 0.1347, 0.7363, 0.1259], ["S", "4e", 0.4974, 0.6499, 0.3958]]}}, "notes_on_the_results": {"notes": ["Through its 9 S, La shares faces with 4 La, edges with 8 La, and corners with 4 La.", "Another structure of this formula, one from the Materials Project in space group Pnma, lies 2 meV per atom below the crystal, which counts as a tie, and has nearly the same volume.", "The relaxed crystal is itself among the listed phases, one from the Materials Project, and the Materials Project or the COD lists a sample in its space group.", "No moments survive from a start with parallel spins.", "The band gap is indirect, from the zone-boundary point k = (0.5, 0.5, −0.5) to Γ. The least direct gap lies at Γ. Here k is in the reciprocal axes of the conventional cell.", "At its size, the gap in r²SCAN is typically 20 to 40% too narrow, by our tests, and can be under half the real one."]}, "run_times": {"relaxation_and_ground_state": ["r²SCAN single point, 2 runs (12 atoms): 12 s (36 k-points, spin-polarised) and 13 s (150 k-points) on 4 vCPUs (AMD EPYC).", "r²SCAN relaxation (12 atoms, 36 k-points, 6 steps): 12 s on 4 vCPUs (AMD EPYC).", "r²SCAN single point with band energies (12 atoms, 80 k-points, bands at 139 k-points): 9 s on 16 vCPUs (AMD EPYC).", "r²SCAN single point with band energies, 3 runs (12 atoms, 80 k-points): from 12 s (bands at 6 k-points) to 15 s (bands at 25 k-points) on 4 vCPUs (AMD EPYC), summing to 42 s.", "Together these used 7.7 vCPU-minutes."]}}